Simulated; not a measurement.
{"formula": "Sc5As4Te", "space_group": "Immm", "property": "electric field gradients and quadrupole couplings", "method": {"name": "r²SCAN", "program": "dft", "known_error": "In our tests on 74 crystals, 83 quadrupole couplings of various elements lay typically 10% from the measured ones, and within 25% four times in five, though small ones can be far off."}, "notes": ["The gradients are for atoms at rest. Vzz is the tensor's principal value of largest size. A coupling is the size of eQVzz/h, for the isotope's tabulated quadrupole moment Q (Stone, IAEA, INDC(NDS)-0833, 2021). A site's number counts its element's sites in the structure's order.", "Spin–orbit coupling is left out, which can move the gradients at and beside Te. In our tests it moved some heavy elements' by next to nothing, and Bi's in Bi₂Se₃ by over half."], "caution": "Some of these results are doubtful; see the notes after them.", "structure": {"cell": {"a": 3.915, "b": 5.574, "c": 19.673}, "sites": [["Sc", "2a", 0, 0, 0], ["Sc", "4i", 0, 0, 0.1982], ["Sc", "4i", 0, 0, 0.3873], ["As", "4j", 0.5, 0, 0.0997], ["As", "4j", 0.5, 0, 0.2963], ["Te", "2d", 0.5, 0, 0.5]], "relaxed_in": "r²SCAN", "starting_structure": "a calculated one from the Alexandria database"}, "values": {"sites": {"Sc1": {"Vzz_1e21_V_per_m2": 1.0, "asymmetry": 0.03, "isotope": "45Sc", "quadrupole_coupling_size_MHz": 5.3, "highest_NQR_line_MHz": 1.14}, "Sc2": {"Vzz_1e21_V_per_m2": 0.66, "asymmetry": 0.05, "isotope": "45Sc", "quadrupole_coupling_size_MHz": 3.49, "highest_NQR_line_MHz": 0.748}, "Sc3": {"Vzz_1e21_V_per_m2": 0.46, "asymmetry": 0.8, "isotope": "45Sc", "quadrupole_coupling_size_MHz": 2.44, "highest_NQR_line_MHz": 0.488}, "As1": {"Vzz_1e21_V_per_m2": 1.19, "asymmetry": 0.57, "Vzz_axis": "along b (towards a neighbouring Sc)", "isotope": "75As", "quadrupole_coupling_size_MHz": 8.96, "highest_NQR_line_MHz": 4.72}, "As2": {"Vzz_1e21_V_per_m2": 2.63, "asymmetry": 0.21, "Vzz_axis": "along b (towards a neighbouring Sc)", "isotope": "75As", "quadrupole_coupling_size_MHz": 19.7, "highest_NQR_line_MHz": 9.94}, "Te": {"Vzz_1e21_V_per_m2": -6.16, "asymmetry": 0.5}}}, "ground_state": {"method": "r²SCAN", "program": "dft", "energy_above_hull_meV_per_atom": 31, "magnetic_order": "none"}, "notes_on_the_results": {"notes": ["By Löwdin's projections, As1's p orbital along the axis of Vzz holds 1.40 electrons, and the two across it 1.40 each on average; As2's p orbital along the axis of Vzz holds 1.38 electrons, and the two across it 1.39 each on average. These counts move charge from anions to cations, so they compare only between sites with like neighbours, and to about 0.03 electron. In our tests an imbalance of under 0.2 electron followed the gradient poorly.", "At Sc1, Sc2, Sc3 and Te, a coarser mesh of k-points may change the gradient by up to a quarter, or by 0.04 × 10²¹ V/m² where it is small."]}, "run_times": {"this_property": ["r²SCAN single point with electric field gradients, 2 runs (10 atoms): 21 s (1,875 k-points) and 23 s (960 k-points) on 16 vCPUs.", "r²SCAN single point (10 atoms, 400 k-points): 33 s on 4 vCPUs (AMD EPYC).", "Together these used 14 vCPU-minutes."]}}